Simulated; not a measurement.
{"formula": "In2ZrF6", "space_group": "C2/m", "property": "surface energy and band edges", "of": {"face": "(0 0 1)", "termination": "In, with 2 F at 0.71 Å beneath it as cut"}, "method": {"name": "r²SCAN+rVV10 on a slab, with HSE06 for the band edges that are marked so", "program": "dft", "known_error": "In our tests on ten faces, ionisation energies were on average 0.4 eV off in HSE06 and 0.8 in r²SCAN, and up to 1.1 and 1.7 too low (MgO), and seven faces' affinities 0.3 and 0.4 eV off on average, and up to 0.9 and 1.2; the surface energy is untested."}, "notes": ["Layers, chains or molecules can stay where the learned potential left them, with forces under the limit, so the outer atoms' moves are unsure.", "The cut breaks no bond between nearest neighbours.", "The slab is bare and stoichiometric. A learned potential (PET-OMat) chose its cut and starting positions, from which r²SCAN+rVV10 relaxed it, with its middle held. A reconstruction may have been missed.", "The remaining notes are on the crystal's structure and ground state.", "The gap of a halide in r²SCAN+rVV10 is typically 25 to 35% too narrow, by our tests."], "structure": {"cell": {"a": 6.785, "b": 7.546, "c": 6.791, "beta": 109.5}, "sites": [["In", "4i", 0.3603, 0, 0.6683], ["Zr", "2a", 0, 0, 0], ["F", "4i", 0.3088, 0, 0.0281], ["F", "8j", 0.0492, 0.1864, 0.2216]], "relaxed_in": "r²SCAN+rVV10", "starting_structure": "a calculated one from the Alexandria database", "slab": {"atoms": 36, "thickness_A": 25.6, "surface_cell": {"a": 5.07, "b": 5.07, "gamma": 96.1}}}, "values": {"surface_energy_J_per_m2": 0.12, "cleavage_energy_meV_per_A2": 15.0, "ionisation_energy_eV": 5.37, "electron_affinity_eV": 2.68, "ionisation_energy_hse06_eV": 5.53, "electron_affinity_hse06_eV": 2.28, "gap_at_face_eV": 2.69, "tensile_surface_stress_averaged_over_directions_N_per_m": 0.0, "outer_atoms_move_out_from_slab_middle_A": {"In": 0.02}}, "ground_state": {"method": "r²SCAN+rVV10", "program": "dft", "energy_above_hull_meV_per_atom": 68, "magnetic_order": "none"}, "run_times": {"this_property": ["The learned potential PET-OMat, first guess at the structure, which DFT may not use (9 atoms): 10 s on 4 vCPUs (AMD EPYC).", "The learned potential PET-OMat, screening and relaxations of candidate slabs, 3 runs (at most 128 atoms): from 63 s (1 face) to 6.5 min (14 faces) on 16 vCPUs (AMD EPYC), summing to 9.4 min.", "r²SCAN+rVV10 relaxation in a fixed cell, 7 runs (cell with vacuum): from 15 s (27 atoms, 16 k-points, 6 steps) to 90 s (54 atoms, 8 k-points, 12 steps) on 16 vCPUs (AMD EPYC), summing to 4.4 min.", "r²SCAN+rVV10 single point, 7 runs (cell with vacuum): from 9 s (27 atoms, 16 k-points) to 27 s (54 atoms, 8 k-points) on 16 vCPUs (AMD EPYC), summing to 2.0 min.", "r²SCAN+rVV10 single point, 5 runs: from 7 s (9 atoms, 4×4×4 k-mesh) to 18 s (27 atoms, 6 k-points, cell with vacuum) on 4 vCPUs (AMD EPYC), summing to 57 s.", "r²SCAN+rVV10 single point with band energies, 3 runs (cell with vacuum): from 23 s (36 atoms, 16 k-points, bands at 24 k-points) to 50 s (54 atoms, 8 k-points, bands at 22 k-points) on 16 vCPUs (AMD EPYC), summing to 1.7 min.", "r²SCAN+rVV10 single point with band energies, 2 runs (9 atoms, bands at 1 k-point): 6 s (45 k-points) and 7 s (63 k-points) on 4 vCPUs (AMD EPYC).", "HSE06 single point with band energies (9 atoms, 63 k-points, bands at 5 k-points): 19 s on 16 vCPUs (AMD EPYC).", "HSE06 single point, 2 runs (27 atoms, cell with vacuum): 23 s (9 k-points) and 33 s (6 k-points) on 16 vCPUs (AMD EPYC).", "Together these used 5.1 vCPU-hours.", "These runs were for 4 cuts of its faces together."]}}